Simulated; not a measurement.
{"formula": "SrAl2S4", "space_group": "Fddd", "property": "effective masses", "method": {"name": "r²SCAN without spin–orbit coupling or phonons, as the bare bands' conductivity masses, averaged over each edge's carriers at 300 K", "program": "The DFT code and BoltzTraP2 26.3.1", "known_error": "In our tests against HSE06 with spin–orbit coupling, r²SCAN's mean masses were 8% off for the electrons of 12 semiconductors and 13% off for the holes of nine, which were mostly too light."}, "notes": ["A carrier's mass is the harmonic mean over directions.", "The distance to the next band is the least at one k-point, among the states within 0.1 eV of the edge.", "Spin–orbit coupling splits a degenerate valence top, and can make the holes' density-of-states mass lighter.", "Coordinates of k are in the reciprocal axes of the conventional cell.", "The remaining notes are on the crystal's structure and ground state.", "The gap in r²SCAN is typically 20 to 30% too narrow, by our tests."], "structure": {"origin_choice": 2, "cell": {"a": 12.174, "b": 20.55, "c": 21.04}, "sites": [["Sr", "8a", 0.125, 0.125, 0.125], ["Sr", "8b", 0.125, 0.125, 0.625], ["Sr", "16g", 0.125, 0.125, 0.3736], ["Al", "32h", 0.084, 0.303, 0.2499], ["Al", "32h", 0.1219, 0.2627, 0.7504], ["S", "32h", 0.0007, 0, 0.9189], ["S", "32h", 0.0009, 0.2503, 0.6693], ["S", "32h", 0.0097, 0.3459, 0.4992], ["S", "32h", 0.014, 0.0747, 0.7507]], "relaxed_in": "r²SCAN", "starting_structure": "a calculated one from the Materials Project"}, "values": {"electron_mass_mₑ": 0.77, "electron_masses_by_direction_mₑ": {"along a": 0.49, "along b": 0.79, "along c": 1.7}, "electron_density_of_states_mass_mₑ": 0.86, "effective_density_of_conduction_states_at_300_K_per_cm3": 2e+19, "conduction_bottom_at": "Γ", "distance_to_the_next_conduction_band_eV": 0.06, "hole_mass_mₑ": 1.2, "hole_masses_by_direction_mₑ": {"along c": 0.64, "along a": 2.2, "along b": 2.5}, "hole_density_of_states_mass_mₑ": 2.4, "effective_density_of_valence_states_at_300_K_per_cm3": 9.2e+19, "valence_top_at": "zone-boundary point k = (0, 1, 0)", "distance_to_the_next_valence_band_eV": 0.0}, "ground_state": {"method": "r²SCAN", "program": "dft", "energy_above_hull_meV_per_atom": 0, "magnetic_order": "none"}, "notes_on_the_results": {"notes": ["Two bands meet at the valence top."]}, "run_times": {"this_property": ["r²SCAN single point with band energies, 7 runs (56 atoms, 2×2×2 k-mesh): from 13 s (bands at 1 k-point) to 3.2 min (bands at 320 k-points) on 16 vCPUs (AMD EPYC), summing to 11 min.", "BoltzTraP2, band interpolation and Boltzmann transport (56 atoms, 18 bands, 356 irreducible k-points): 8 s on 4 vCPUs (AMD EPYC).", "Together these used 2.9 vCPU-hours."]}}